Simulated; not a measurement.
{"formula": "Ba2MnZrS6", "space_group": "P2_1/c", "property": "band gap", "method": {"name": "HSE06, without phonons or spin–orbit coupling", "program": "dft", "known_error": "In our tests on 44 magnetic insulators of 3d metals, HSE06 missed the measured gap, mostly an edge of absorption, by 0.7 eV on average, and was usually too wide."}, "notes": ["Whether the gap is direct is judged in the zone of the magnetic cell, which is twice as large as the crystal's primitive cell and folds its bands.", "HSE06 can hold up moments and open a false gap in a compound that is really a metal, as many with one d electron or a mixed valence are.", "The remaining notes are on the crystal's structure and ground state.", "r²SCAN can give a metal moments that are too large, or that the real one lacks, and can choose the wrong order."], "caution": "The crystal's structure or ground state is in some doubt; see the notes after the results.", "values": {"band_gap_eV": 0.1, "gap_type": "indirect", "least_direct_gap_eV": 0.13}, "structure": {"cell": {"a": 6.925, "b": 6.852, "c": 11.93, "beta": 125.35}, "sites": [["Ba", "4e", 0.2451, 0.0267, 0.7491], ["Mn", "2a", 0, 0, 0], ["Zr", "2d", 0.5, 0, 0.5], ["S", "4e", 0.1903, 0.2312, 0.4747], ["S", "4e", 0.2405, 0.7162, 0.4733], ["S", "4e", 0.2917, 0.5032, 0.7418]], "relaxed_in": "r²SCAN", "starting_structure": "a calculated one from the Alexandria database"}, "ground_state": {"method": "r²SCAN", "program": "dft", "energy_above_hull_meV_per_atom": 93, "band_gap_eV": 0.0, "magnetic_order": "antiferromagnetic"}, "notes_on_the_results": {"notes": ["The remaining notes are on the crystal's structure and ground state.", "The ground state's bands, in r²SCAN, touch or overlap only slightly, and that functional can close a real gap."]}, "run_times": {"this_property": ["HSE06 single point with band energies, 4 runs (40 atoms, 4 k-points, spin-polarised): from 77 s (bands at 8 k-points) to 85 s (bands at 7 k-points) on 32 vCPUs (AMD EPYC), summing to 5.4 min.", "PBEsol+U single point, 6 runs (40 atoms, 4 k-points, spin-polarised): 20 to 25 s each on 4 vCPUs (AMD EPYC), summing to 2.4 min.", "PBEsol+U search for the lowest filling of the orbitals (40 atoms, 4 k-points, spin-polarised, light settings): 27 s on 4 vCPUs (AMD EPYC).", "Together these used 3.1 vCPU-hours."]}}